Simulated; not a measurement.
{"formula": "Hf3Co2In3", "space_group": "P-62m", "property": "electric field gradients and quadrupole couplings", "method": {"name": "r²SCAN", "program": "dft", "known_error": "In our tests on 74 crystals, none a known magnet or with a U, 83 quadrupole couplings lay typically 10% from the measured ones, but small ones can be far off, and in four salts with nearly degenerate d orbitals Fe's Mössbauer splittings were mostly 1.6 to 3 times too large."}, "notes": ["The gradients are for atoms at rest. Vzz is the tensor's principal value of largest size. A coupling is the size of eQVzz/h, for the isotope's tabulated quadrupole moment Q (Stone, IAEA, INDC(NDS)-0833, 2021).", "Spin–orbit coupling is left out, which can move the gradients at and beside Hf and In. In our tests it moved some heavy elements' by next to nothing, and Bi's in Bi₂Se₃ by over half.", "The gradients are those of the magnetic state, whose order, uneven filling of the orbitals or slight distortion can give a site a gradient or an asymmetry that the structure's symmetry forbids. Where it makes a site's atoms differ, the largest is given. An NQR line leaves out the hyperfine field of that order, which would split it.", "The remaining notes are on the crystal's structure and ground state.", "r²SCAN puts the magnetic metals Cr, Fe and Co too low in energy beside many of their compounds, so one that has been made can seem unstable, most of all where that element is among its competing phases.", "r²SCAN can give a metal moments that are too large, or that the real one lacks, and can choose the wrong order."], "caution": "Some of these results are doubtful; see the notes after them.", "values": {"sites": {"Hf": {"Vzz_1e21_V_per_m2": 22.1, "asymmetry": 0.08, "isotope": "177Hf", "quadrupole_coupling_size_MHz": 1802, "highest_NQR_line_MHz": 386}, "Co": {"Vzz_1e21_V_per_m2": 3.71, "asymmetry": 0.0, "isotope": "59Co", "quadrupole_coupling_size_MHz": 37.7, "highest_NQR_line_MHz": 8.08}, "In": {"Vzz_1e21_V_per_m2": -9.09, "asymmetry": 0.62, "Vzz_axis": "at right angles to c", "isotope": "115In", "quadrupole_coupling_size_MHz": 170, "highest_NQR_line_MHz": 27.4}}}, "structure": {"cell": {"a": 7.269, "c": 3.244}, "sites": [["Hf", "3f", 0.4238, 0, 0], ["Co", "2d", "1/3", "2/3", 0.5], ["In", "3g", 0.765, 0, 0.5]], "relaxed_in": "r²SCAN", "starting_structure": "a calculated one from the Alexandria database"}, "ground_state": {"method": "r²SCAN", "program": "dft", "energy_above_hull_meV_per_atom": 10, "magnetic_order": "antiferromagnetic"}, "notes_on_the_results": {"notes": ["By Löwdin's projections, In's p orbital along the axis of Vzz holds 0.93 electrons, and the two across it 0.76 each on average. These counts move charge from anions to cations, so they compare only between sites with like neighbours, and to about 0.03 electron. In our tests an imbalance of under 0.2 electron followed the gradient poorly.", "At Hf and Co, a coarser mesh of k-points may change the gradient by up to a quarter, or by 0.04 × 10²¹ V/m² where it is small."]}, "run_times": {"this_property": ["r²SCAN single point with electric field gradients, 2 runs (8 atoms, spin-polarised): 93 s (1,620 k-points) and 2.0 min (3,600 k-points) on 16 vCPUs (AMD EPYC).", "r²SCAN single point (8 atoms, 735 k-points, spin-polarised): 51 s on 16 vCPUs (AMD EPYC).", "Together these used 71 vCPU-minutes."]}}